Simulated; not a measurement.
{"formula": "YAu2O4", "space_group": "C2/c", "property": "relaxed structure and formation energy", "method": {"name": "r²SCAN", "program": "our DFT code", "known_error": "On oxides and halides in our tests, it missed measured formation enthalpies by 0.07 eV per atom and volumes by 1% on average. Its competing phases and elements may have used any of our builds. Put on one zero, their energies agreed within 0.13 meV per atom in nine of ten, but about one magnetic run in fifty ended in another state."}, "notes": ["A learned potential took the relaxation's first steps, and DFT finished it. No distortion of lower symmetry was looked for, except any that an order of spins or orbitals brings, so the crystal may be unstable against one.", "The values with spin–orbit coupling rest on a further run, with no atom moved and the spins started along c. All the others leave it out. In our tests on six compounds, our DFT code and VASP differed by 0.01 eV per atom on average in the coupling's effect on the formation energy.", "The hull is built from a list of measured and predicted phases of these elements, in the same method. Most of those were relaxed by a learned potential and then loosely by DFT, which in a few left the potential's cell as it was.", "In our tests the cohesive energies of 22 transition metals missed by 0.4 eV per atom on average, and a compound carries its elements' errors in proportion.", "A label such as Au1 counts that element's sites, in the structure's order.", "The formation energy is relative to hcp Y (ferromagnetic in r²SCAN, unlike the real metal; the moments lower that metal by about 40 meV per Y atom), fcc Au and O₂ molecules.", "Our list of phases has no other structure of this formula, so none was compared.", "Its gap is called direct or indirect in the zone of the magnetic cell, which is twice as large as the crystal's primitive cell and folds its bands.", "r²SCAN can choose the wrong magnetic order, or give one to a crystal that really has none."], "caution": "Some of these results are doubtful; see the notes after them.", "structure": {"cell": {"a": 8.311, "b": 10.007, "c": 5.926, "beta": 133.02}, "sites": [["Y", "4e", 0, 0.3756, 0.25], ["Au", "4a", 0, 0, 0], ["Au", "4c", 0.25, 0.25, 0], ["O", "8f", 0.1749, 0.1832, 0.2383], ["O", "8f", 0.1795, 0.4275, 0.0788]], "relaxed_in": "r²SCAN", "before_relaxation": {"source": "a guess, made by putting other elements into another crystal's structure, and relaxing or resizing it with learned potentials", "space_group": "C2/c", "cell": {"a": 8.32, "b": 10.081, "c": 5.912, "beta": 133.55}, "sites": [["Y", "4e", 0, 0.3753, 0.25], ["Au", "4a", 0, 0, 0], ["Au", "4c", 0.25, 0.25, 0], ["O", "8f", 0.173, 0.1831, 0.2376], ["O", "8f", 0.1792, 0.4275, 0.0797]]}}, "values": {"formation_energy_eV_per_atom": -1.485, "energy_above_hull_meV_per_atom": 35, "cohesive_energy_eV_per_atom": 4.67, "band_gap_eV": 0.71, "gap_is_direct": false, "least_direct_gap_eV": 0.81, "density_g_per_cm3": 10.08, "volume_Å3_per_atom": 12.87, "magnetic_order": "antiferromagnetic", "kind_of_order_is_decided_in_this_method": true, "net_moment_μB_per_formula_unit": 0.0, "formation_energy_with_spin_orbit_eV_per_atom": -1.5, "band_gap_with_spin_orbit_eV": 0.69, "dimensions_of_bonding": 3, "is_polar": false, "nearest_neighbours_Å": {"Au–O": 2.01, "Y–O": 2.36}, "neighbours": {"Y": "8 O (2 at 2.36, 2 at 2.38 and 4 at 2.44 Å)", "Au1": "4 O (2 at 2.16 and 2 at 2.19 Å) and 2 Au at 2.96 Å [AuO₄ square, angles 77 to 103°]", "Au2": "4 O (2 at 2.01 and 2 at 2.02 Å) [AuO₄ square, angles 82 to 98°]", "O1": "2 Au at 2.01 and 2.16 Å (102° apart) and 2 Y at 2.38 and 2.44 Å", "O2": "2 Au at 2.02 and 2.19 Å and 2 Y at 2.36 and 2.44 Å"}, "shortest_distances_of_other_pairs_Å": {"Y–Au": 3.51, "Y–Y": 3.87}, "lowest_mixture_of_other_formulas": [{"formula": "YAuO3", "space_group": "Pbcm", "share_of_atoms": 0.714, "formation_energy_eV_per_atom": -2.08, "structure_is_by_analogy": true}, {"formula": "Au2O3", "space_group": "Fdd2", "share_of_atoms": 0.238, "formation_energy_eV_per_atom": -0.144, "structure_is_from": "the Materials Project"}, {"formula": "Au", "share_of_atoms": 0.048}], "energy_above_that_mixture_meV_per_atom": 35}, "notes_on_the_results": {"notes": ["Through its 8 O, Y shares edges with 4 Y and 4 Au, and corners with 8 Au. Through its 4 O, each Au shares edges with 2 Y, and corners with 4 Y and 4 Au (Au–O–Au 102 to 104°).", "The relaxed crystal is itself among the listed phases, one built by analogy with a form of YCu₂O₄.", "Without a U, the gap in r²SCAN of a compound with moments on an open d shell can be several times too narrow."]}, "run_times": {"relaxation_and_ground_state": ["The learned potential PET-MAD, first guess at the structure, which DFT may not use (14 atoms): 12 s on 4 vCPUs (Intel Xeon).", "Our DFT code, r²SCAN single point, 8 runs (14 atoms): from 8 s (75 k-points, light settings) to 18 s (60 k-points, spin-polarised) on 4 vCPUs (AMD EPYC), summing to 1.9 min.", "Our DFT code, r²SCAN single point, 10 runs (spin-polarised): from 10 s (14 atoms, 75 k-points, light settings) to 40 s (28 atoms, 112 k-points) on 16 vCPUs (AMD EPYC), summing to 2.9 min.", "Our DFT code, r²SCAN relaxation (14 atoms, 5×5×5 k-mesh, spin-polarised, 9 steps): 22 s on 16 vCPUs (AMD EPYC).", "Our DFT code, r²SCAN single point with band energies, 3 runs (28 atoms, spin-polarised): from 19 s (36 k-points, bands at 14 k-points) to 58 s (112 k-points, bands at 132 k-points) on 16 vCPUs (AMD EPYC), summing to 1.9 min.", "Our DFT code, r²SCAN+SOC single point with band energies (28 atoms, 36 k-points, bands at 14 k-points): 4.4 min on 16 vCPUs (AMD EPYC).", "Together these used 2.7 vCPU-hours."]}}